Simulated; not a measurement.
{"formula": "GaHf4S8", "space_group": "F-43m", "property": "plasma frequency and Fermi velocity", "method": {"name": "r²SCAN", "program": "The DFT code and BoltzTraP2 26.3.1", "known_error": "In our tests on 28 metals, its plasma frequencies missed the measured ones by 13% in the median and were mostly too high, most of all in the magnets Fe and FeSn, at 1.7 and 2.6 times the measured."}, "notes": ["BoltzTraP2 interpolated the bands from 73 irreducible k-points. The sums over the Fermi surface are at 300 K, without spin–orbit coupling. The plasma frequency is Drude's, unscreened. All electrons are taken to have one mean free path λ, which isn't calculated. Correlations that make electrons heavier are left out."], "caution": "The crystal's structure or ground state is in some doubt; see the notes after the results.", "structure": {"cell": {"a": 10.405}, "sites": [["Ga", "4a", 0, 0, 0], ["Hf", "16e", 0.3803, 0.3803, 0.3803], ["S", "16e", 0.1309, 0.1309, 0.1309], ["S", "16e", 0.6228, 0.6228, 0.6228]], "relaxed_in": "r²SCAN", "starting_structure": "a calculated one from the Alexandria database"}, "values": {"plasma_frequency_eV": 2.89, "rms_fermi_velocity_1e5_m_per_s": 4.11, "resistivity_times_mean_free_path_1e-16_ohm_m2": 25.8}, "ground_state": {"method": "r²SCAN", "program": "dft", "energy_above_hull_meV_per_atom": 85, "magnetic_order": "none"}, "notes_on_the_results": {"notes": ["On their own k-mesh, these sums have 0.41 states per eV and atom at the Fermi level.", "The remaining notes are on the crystal's structure and ground state.", "Another structure of this formula, one from Alexandria in space group R-3m, lies 28 meV per atom below the crystal."]}, "run_times": {"this_property": ["r²SCAN single point with band energies, 2 runs (13 atoms, 6×6×6 k-mesh): 26 s (bands at 20 k-points) and 34 s (bands at 35 k-points) on 4 vCPUs (Intel Xeon).", "r²SCAN single point with band energies, 3 runs (13 atoms, 6×6×6 k-mesh): from 22 s (bands at 73 k-points) to 2.4 min (bands at 320 k-points) on 16 vCPUs (Intel Xeon), summing to 3.3 min.", "BoltzTraP2, band interpolation and Boltzmann transport, 3 runs (13 atoms, 4 bands): from 3 s (20 irreducible k-points) to 3 s (73 irreducible k-points) on 4 vCPUs (Intel Xeon), summing to 9 s.", "Together these used 57 vCPU-minutes."]}}